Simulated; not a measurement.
{"material": "amorphous SiO₂/largely crystalline HfO₂ with an oxide layer of 50% Ca and 50% Ta", "family": "dipole layers between amorphous silica and largely crystalline hafnia", "design": {"dopant": "Ta", "codopant": "Ca", "share": 50}, "added_cations_1e14_per_cm2": {"Ca": 3.63, "Ta": 3.63}, "method": "Learned potentials made this structure. NEP89 quenched the two films, and PET-MAD relaxed them, and then, with every mass set to 25 u, melted the middle of the stack at 5000 K, held it at 3200 K for 4.5 ps, cooled it to 1400 K in 9 ps and then to 100 K, and relaxed it. r²SCAN at 500 eV (PAW, Γ point, dipole correction) then relaxed it for up to 12 steps, towards 0.12 eV/Å. Atoms tagged 0 stayed where the potentials put them, and those tagged 2 moved as one body. The undoped stacks' and crystalline oxides' values were calculated beforehand in the DFT code, with the same PAW files. A threshold shift is the vacuum step of a blank, which is the same stack with a layer of HfO₂, less this stack's.", "check_against_measurements": "This method missed its check: for six elements, differences between mean shifts were 0.32 V off, where 0.25 was allowed and predicting no change gives 0.44. That supports a large change's direction, and not its size. The other quantities are unchecked. No measured shift was compared for Ca.", "limits": "There is no silicon channel, gate metal or fixed charge, and the layer was put at the interface by hand. The potentials have no explicit long-range electrostatics. PET-MAD's energies favour large dipoles more than r²SCAN's do, so it probably exaggerates differences between layers. The slab's free faces can set its gap. The melt's height is fixed by an assumed volume for each oxide, which the added thickness mostly repeats.", "note": "This is one small glass. Its step scatters from glass to glass by 0.6 to 1.2 V, depending on the layer, so only the mean of many is a prediction. A state's shares are as the DFT code divides it among the atoms, and another division would give other shares.", "zero_of_the_shifts": "The blank only adds HfO₂ to HfO₂, which should shift nothing, yet its vacuum step lies 0.26 ± 0.05 V from that of the stack with no layer, for an unknown cause. So the zero of these shifts is unsure by about that much, and those from the blank were mostly more negative than the measured ones.", "threshold_shift_of_all_cells_V": {"mean": -0.554, "standard_error": 0.076, "cells": 128, "mean_from_the_stack_with_no_layer": -0.289}, "r2SCAN": {"vacuum_step_hafnia_less_silica_eV": -0.519, "slab_gap_eV": 3.802, "highest_filled_state_shares": {"O": 0.95, "Si": 0.0, "Hf": 0.04, "Ta": 0.0, "Ca": 0.0}, "lowest_empty_state_shares": {"O": 0.35, "Si": 0.0, "Hf": 0.04, "Ta": 0.6, "Ca": 0.01}, "threshold_shift_V": -1.073, "largest_force_left_eV_per_angstrom": 0.116, "dopants": {"Ca": {"effective_coordination_number": 4.98, "oxygen_bond_angstrom": 2.324, "share_of_its_oxygens_on_Si": 0.4, "share_of_its_oxygens_on_Hf": 0.7}, "Ta": {"effective_coordination_number": 5.25, "oxygen_bond_angstrom": 1.946, "share_of_its_oxygens_on_Si": 0.22, "share_of_its_oxygens_on_Hf": 0.61}}, "Si_O_Si_bridges": 44, "oxygens_on_one_Si": 8, "O_O_bonds": 0}, "structure_from_the_learned_potentials": {"cell_angstrom": [10.5, 10.5, 29.0], "elements": "O O O Si O Si O Si O O O Si Si O Si O Si O O Si O O O Si Si O O O Si Si O Si O Si O Si O Si O Si O O Si O Si O O O O Si O O O O O O O O O O Si O Si O Si O O O O O Si O O O O O Hf O Hf Hf Hf Hf O O O O Hf O O Hf O O Hf O O Hf O O Hf O O O Hf O O O O Hf O Hf Hf O O O Hf O Hf O Hf O Hf O O Hf O O O O O O O O O O Hf Hf O Hf O Hf O O Hf O O Ta Ta O Ta Ca Ta O O O O Ca O O O O Ca O O O O Ca", "tags": "0001011001011100000101101101110001101010100110110100101011000011010100011111211122112121222222122211211121212212221112121112222121121121221221121111111111111111111111", "positions_angstrom": [[5.747, 2.725, 7.536], [1.735, 3.892, 5.567], [0.318, 4.396, 7.714], [6.388, 2.901, 9.052], [6.294, 5.914, 7.396], [4.761, 3.762, 11.58], [1.72, 3.7, 9.764], [0.259, 4.372, 6.086], [9.318, 0.576, 5.306], [0.618, 5.561, 14.864], [5.131, 6.697, 5.3], [10.256, 6.629, 14.058], [0.906, 4.887, 9.054], [0.518, 2.667, 11.865], [8.843, 1.992, 5.966], [10.344, 5.91, 5.683], [7.461, 5.685, 8.498], [9.013, 8.357, 5.946], [1.593, 8.544, 7.67], [6.695, 8.082, 10.522], [6.5, 4.325, 5.345], [5.582, 8.867, 9.67], [0.645, 10.497, 11.919], [5.953, 2.95, 5.947], [1.687, 7.776, 9.154], [6.168, 7.637, 11.986], [3.918, 0.04, 8.532], [10.145, 5.308, 10.012], [0.248, 6.192, 11.222], [4.212, 8.961, 8.865], [9.634, 3.344, 5.476], [9.035, 6.769, 6.148], [1.346, 0.962, 8.338], [1.715, 3.678, 11.39], [6.144, 0.3, 11.979], [6.416, 5.857, 5.767], [0.614, 7.668, 10.479], [2.049, 9.017, 6.187], [7.036, 1.538, 9.77], [10.226, 0.905, 8.369], [7.224, 6.727, 9.766], [4.352, 7.884, 7.639], [3.193, 3.701, 6.295], [1.837, 6.201, 8.82], [5.258, 6.624, 12.926], [0.735, 9.336, 5.33], [2.998, 8.432, 9.822], [4.918, 5.328, 11.969], [9.304, 1.963, 7.535], [7.406, 0.504, 11.017], [8.743, 6.346, 7.72], [9.842, 10.011, 7.642], [1.45, 5.257, 11.825], [4.4, 3.028, 5.382], [9.72, 6.436, 12.435], [3.531, 5.275, 6.776], [5.228, 3.501, 10.027], [3.207, 3.287, 11.817], [7.236, 1.981, 5.631], [2.794, 10.474, 6.295], [9.833, 9.723, 6.042], [7.792, 6.409, 5.192], [10.299, 1.241, 11.452], [8.699, 0.968, 11.959], [3.943, 6.858, 6.403], [9.879, 1.2, 9.881], [7.516, 4.09, 8.815], [3.802, 10.294, 13.376], [2.828, 7.73, 5.589], [3.059, 2.506, 7.418], [2.815, 0.906, 7.647], [7.814, 9.345, 10.695], [1.182, 5.755, 18.239], [7.498, 2.885, 17.994], [3.054, 4.575, 16.317], [9.131, 0.548, 19.621], [0.45, 5.676, 23.377], [7.095, 5.137, 19.15], [0.964, 4.661, 16.631], [8.963, 4.259, 18.633], [2.201, 8.341, 22.273], [7.449, 5.677, 23.377], [8.793, 6.834, 14.729], [7.31, 0.494, 17.473], [7.45, 6.929, 21.794], [0.439, 0.484, 17.646], [9.199, 8.34, 22.276], [5.7, 2.964, 20.083], [7.447, 4.205, 21.99], [5.696, 3.089, 22.28], [0.448, 9.456, 21.99], [9.198, 4.529, 23.805], [7.45, 0.425, 23.383], [7.447, 1.678, 21.802], [2.095, 2.701, 20.22], [0.449, 0.424, 23.384], [5.704, 9.778, 23.805], [2.199, 4.527, 23.807], [0.443, 1.229, 15.839], [2.335, 0.262, 19.312], [7.452, 9.458, 21.986], [5.775, 7.964, 20.118], [7.631, 7.008, 19.65], [3.964, 2.291, 14.43], [5.694, 1.721, 23.756], [5.594, 0.452, 19.582], [2.197, 6.969, 23.745], [0.458, 7.112, 19.533], [5.699, 6.972, 23.747], [3.948, 5.677, 23.376], [5.549, 4.079, 18.285], [3.946, 4.204, 21.987], [9.197, 9.776, 23.808], [9.201, 1.719, 23.756], [2.441, 8.947, 14.053], [9.248, 8.247, 20.117], [3.807, 1.553, 19.743], [2.196, 1.717, 23.758], [2.2, 9.57, 17.577], [5.696, 4.531, 23.802], [0.424, 1.668, 19.497], [0.634, 8.4, 17.988], [2.847, 8.461, 15.859], [2.197, 3.086, 22.282], [0.449, 6.928, 21.792], [3.949, 6.929, 21.792], [2.202, 9.775, 23.803], [7.522, 7.97, 17.962], [9.201, 6.97, 23.749], [9.195, 2.939, 20.164], [2.19, 7.898, 20.213], [0.449, 1.677, 21.8], [0.136, 3.134, 17.974], [3.83, 8.466, 18.164], [9.197, 3.089, 22.281], [3.982, 7.17, 19.675], [3.946, 1.678, 21.8], [5.702, 8.341, 22.273], [3.817, 2.808, 18.198], [3.951, 0.424, 23.383], [3.954, 9.457, 21.989], [9.01, 1.473, 15.536], [7.362, 1.477, 19.62], [0.449, 4.204, 21.99], [5.611, 2.764, 12.498], [7.256, 1.88, 16.15], [3.472, 2.626, 16.206], [9.402, 5.81, 19.738], [7.573, 5.43, 15.503], [4.163, 6.493, 15.901], [5.116, 1.111, 13.424], [5.48, 2.81, 16.481], [6.151, 6.126, 14.209], [6.297, 0.802, 14.854], [1.095, 10.272, 14.795], [9.167, 9.497, 18.031], [2.941, 0.826, 16.615], [6.192, 5.5, 16.737], [1.491, 2.866, 15.635], [9.12, 5.08, 16.751], [9.68, 8.997, 12.266], [4.292, 5.548, 18.715], [0.677, 7.925, 13.702], [3.928, 7.32, 13.565], [7.582, 3.65, 15.082], [5.84, 9.376, 18.04]]}, "structure_after_r2SCAN": {"cell_angstrom": [10.5, 10.5, 29.0], "elements": "O O O Si O Si O Si O O O Si Si O Si O Si O O Si O O O Si Si O O O Si Si O Si O Si O Si O Si O Si O O Si O Si O O O O Si O O O O O O O O O O Si O Si O Si O O O O O Si O O O O O Hf O Hf Hf Hf Hf O O O O Hf O O Hf O O Hf O O Hf O O Hf O O O Hf O O O O Hf O Hf Hf O O O Hf O Hf O Hf O Hf O O Hf O O O O O O O O O O Hf Hf O Hf O Hf O O Hf O O Ta Ta O Ta Ca Ta O O O O Ca O O O O Ca O O O O Ca", "tags": "0001011001011100000101101101110001101010100110110100101011000011010100011111211122112121222222122211211121212212221112121112222121121121221221121111111111111111111111", "positions_angstrom": [[5.747, 2.725, 7.536], [1.735, 3.892, 5.567], [0.318, 4.396, 7.714], [6.357, 2.943, 9.06], [6.294, 5.914, 7.396], [4.772, 3.904, 11.559], [1.709, 3.74, 9.764], [0.259, 4.372, 6.086], [9.318, 0.576, 5.306], [0.627, 5.756, 14.81], [5.131, 6.697, 5.3], [10.287, 6.841, 14.024], [0.896, 4.921, 9.049], [0.535, 2.731, 11.864], [8.843, 1.992, 5.966], [10.344, 5.91, 5.683], [7.461, 5.685, 8.498], [9.013, 8.357, 5.946], [1.593, 8.544, 7.67], [6.72, 8.142, 10.476], [6.5, 4.325, 5.345], [5.638, 8.92, 9.584], [0.65, 10.562, 11.934], [5.953, 2.95, 5.947], [1.712, 7.791, 9.148], [6.155, 7.75, 11.927], [3.918, 0.04, 8.532], [10.144, 5.373, 10.007], [0.259, 6.273, 11.204], [4.232, 8.969, 8.851], [9.634, 3.344, 5.476], [9.035, 6.769, 6.148], [1.346, 0.962, 8.338], [1.728, 3.749, 11.39], [6.168, 0.393, 12.026], [6.416, 5.857, 5.767], [0.632, 7.726, 10.437], [2.049, 9.017, 6.187], [6.996, 1.587, 9.773], [10.226, 0.905, 8.369], [7.236, 6.758, 9.75], [4.352, 7.884, 7.639], [3.193, 3.701, 6.295], [1.846, 6.217, 8.802], [5.238, 6.785, 12.904], [0.735, 9.336, 5.33], [3.038, 8.421, 9.815], [4.882, 5.465, 11.97], [9.304, 1.963, 7.535], [7.396, 0.575, 11.03], [8.743, 6.346, 7.72], [9.842, 10.011, 7.642], [1.448, 5.326, 11.807], [4.4, 3.028, 5.382], [9.754, 6.585, 12.413], [3.531, 5.275, 6.776], [5.21, 3.629, 9.992], [3.231, 3.382, 11.801], [7.236, 1.981, 5.631], [2.794, 10.474, 6.295], [9.833, 9.723, 6.042], [7.792, 6.409, 5.192], [10.315, 1.306, 11.451], [8.713, 1.042, 11.941], [3.943, 6.858, 6.403], [9.9, 1.229, 9.877], [7.516, 4.09, 8.815], [3.809, 10.554, 13.411], [2.828, 7.73, 5.589], [3.059, 2.506, 7.418], [2.815, 0.906, 7.647], [7.817, 9.424, 10.675], [1.226, 6.12, 18.185], [7.58, 3.229, 17.961], [3.12, 4.894, 16.285], [9.202, 0.911, 19.614], [0.521, 6.046, 23.352], [7.17, 5.485, 19.12], [1.04, 4.966, 16.622], [9.031, 4.62, 18.612], [2.272, 8.71, 22.247], [7.52, 6.046, 23.352], [8.826, 7.129, 14.662], [7.38, 0.831, 17.489], [7.522, 7.298, 21.768], [0.526, 0.837, 17.661], [9.27, 8.709, 22.25], [5.769, 3.328, 20.051], [7.519, 4.574, 21.964], [5.768, 3.459, 22.254], [0.52, 9.825, 21.964], [9.269, 4.898, 23.779], [7.522, 0.794, 23.358], [7.518, 2.048, 21.776], [2.17, 3.05, 20.185], [0.521, 0.793, 23.358], [5.775, 10.147, 23.779], [2.271, 4.896, 23.781], [0.525, 1.533, 15.838], [2.469, 0.59, 19.282], [7.523, 9.827, 21.961], [5.843, 8.319, 20.082], [7.699, 7.355, 19.632], [4.075, 2.586, 14.412], [5.766, 2.09, 23.73], [5.677, 0.812, 19.574], [2.269, 7.338, 23.719], [0.523, 7.471, 19.514], [5.77, 7.341, 23.722], [4.019, 6.046, 23.35], [5.625, 4.424, 18.258], [4.017, 4.573, 21.962], [9.268, 10.145, 23.782], [9.272, 2.088, 23.73], [2.438, 9.202, 14.044], [9.317, 8.606, 20.082], [3.894, 1.908, 19.73], [2.268, 2.086, 23.732], [2.273, 9.898, 17.563], [5.768, 4.9, 23.776], [0.495, 2.034, 19.483], [0.697, 8.76, 17.971], [2.88, 8.735, 15.833], [2.268, 3.456, 22.257], [0.52, 7.298, 21.766], [4.021, 7.299, 21.766], [2.273, 10.144, 23.777], [7.598, 8.306, 17.935], [9.273, 7.339, 23.724], [9.269, 3.305, 20.133], [2.264, 8.25, 20.176], [0.52, 2.046, 21.775], [0.222, 3.491, 17.954], [3.92, 8.802, 18.118], [9.268, 3.458, 22.256], [4.056, 7.523, 19.646], [4.018, 2.047, 21.774], [5.773, 8.71, 22.248], [3.89, 3.13, 18.152], [4.023, 0.793, 23.357], [4.025, 9.826, 21.963], [9.089, 1.757, 15.559], [7.439, 1.839, 19.61], [0.52, 4.573, 21.964], [5.68, 2.914, 12.427], [7.329, 2.19, 16.148], [3.542, 2.944, 16.182], [9.47, 6.167, 19.714], [7.63, 5.71, 15.463], [4.236, 6.818, 15.92], [5.165, 1.325, 13.446], [5.56, 3.12, 16.457], [6.178, 6.339, 14.163], [6.376, 1.074, 14.86], [1.106, 10.52, 14.825], [9.235, 9.855, 18.021], [2.972, 1.146, 16.568], [6.26, 5.808, 16.7], [1.571, 3.169, 15.61], [9.165, 5.407, 16.713], [9.626, 9.11, 12.292], [4.374, 5.898, 18.688], [0.701, 8.132, 13.669], [3.939, 7.538, 13.53], [7.658, 3.93, 15.044], [5.92, 9.717, 18.04]]}, "run_times": ["melt and quench of 2 cells with the learned potential PET-MAD, 64 runs (166 atoms): 2,098 to 5,606 s each on 4 vCPUs (AMD EPYC, Intel Xeon).", "r²SCAN relaxation, 128 runs (166 atoms): 123 to 838 s each on 16 vCPUs (AMD EPYC, Intel Xeon).", "HSE06 single point, 4 runs (166 atoms): 647 to 908 s each on 16 vCPUs (AMD EPYC, Intel Xeon)."]}